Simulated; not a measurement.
{"formula": "Ra2ZnTeO6", "space_group": "Fm-3m", "property": "electric field gradients and quadrupole couplings", "method": {"name": "r²SCAN", "program": "dft", "known_error": "In our tests on 74 crystals, 83 quadrupole couplings of various elements lay typically 10% from the measured ones, and within 25% four times in five, though small ones can be far off."}, "notes": ["The gradients are for atoms at rest. Vzz is the tensor's principal value of largest size. A coupling is the size of eQVzz/h, for the isotope's tabulated quadrupole moment Q (Stone, IAEA, INDC(NDS)-0833, 2021).", "Spin–orbit coupling is left out, which can move the gradients at and beside Te. In our tests it moved some heavy elements' by next to nothing, and Bi's in Bi₂Se₃ by over half.", "The remaining notes are on the crystal's structure and ground state.", "Nearly all the compounds of Ra from which the hull is built are copies of like elements' compounds, so a missing competing phase is likelier than usual.", "The gap of an oxide of Zn, Cd, In or tetravalent Sn in r²SCAN is often half the real one."], "structure": {"cell": {"a": 8.279}, "sites": [["Ra", "8c", 0.25, 0.25, 0.25], ["Zn", "4a", 0, 0, 0], ["Te", "4b", 0.5, 0.5, 0.5], ["O", "24e", 0.2638, 0, 0]], "relaxed_in": "r²SCAN", "starting_structure": "a guess, made by putting other elements into another crystal's structure, with its cell estimated from like compounds, by learned potentials and a fit to DFT's volumes"}, "values": {"sites": {"Ra": {"Vzz_1e21_V_per_m2": 0.0}, "Zn": {"Vzz_1e21_V_per_m2": 0.0}, "Te": {"Vzz_1e21_V_per_m2": 0.0}, "O": {"Vzz_1e21_V_per_m2": 14.0, "asymmetry": 0.0, "Vzz_axis": "along ⟨100⟩ (along its bonds to Te and Zn)", "isotope": "17O", "quadrupole_coupling_size_MHz": 8.66, "highest_NQR_line_MHz": 2.6}}}, "ground_state": {"method": "r²SCAN", "program": "dft", "energy_above_hull_meV_per_atom": 0, "magnetic_order": "none"}, "notes_on_the_results": {"notes": ["Among the atoms of O, Vzz lies along 3 different directions.", "By Löwdin's projections, O's p orbital along the axis of Vzz holds 1.49 electrons, and the two across it 1.79 each on average. These counts move charge from anions to cations, so they compare only between sites with like neighbours, and to about 0.03 electron. In our tests such counts followed large changes of a gradient, but not always those of about 10%."]}, "run_times": {"this_property": ["r²SCAN single point with electric field gradients (10 atoms, 7×7×7 k-mesh): 13 s on 4 vCPUs (Intel Xeon).", "r²SCAN single point (10 atoms, 7×7×7 k-mesh): 16 s on 4 vCPUs (Intel Xeon).", "Together these used 1.9 vCPU-minutes."]}}